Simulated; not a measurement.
{"formula": "Sc2Cu3Al", "space_group": "P6_3/mmc", "property": "Bader charges", "method": {"name": "r²SCAN, with Bader's analysis of the density", "program": "our DFT code", "known_error": "In our tests on over 100 crystals, our DFT code's and VASP's mean charges of an element differed by 0.01 e in the median, and by about 0.3 e at most, in perchlorates, where our DFT code's match a calculation with all the electrons."}, "notes": ["A Bader charge is not an oxidation state: in a salt it's usually smaller, and in an alloy it also counts how the atoms share the space.", "Our own script averages the atoms' charges, and gives any maximum of the density on a bond between two like atoms of a non-metal or metalloid to those atoms.", "Electrons between the atoms, as in an electride, count as an atom's unless the density has a maximum there."], "values": {"mean_charges_e": {"Sc": 1.49, "Cu": -1.18, "Al": 0.57}, "mean_basin_volumes_Å3": {"Sc": 11.7, "Cu": 18.7, "Al": 12.9}}, "structure": {"cell": {"a": 5.145, "c": 8.072}, "sites": [["Sc", "4f", "1/3", "2/3", 0.0558], ["Cu", "6h", 0.8298, 0.6596, 0.25], ["Al", "2a", 0, 0, 0]], "relaxed_in": "r²SCAN", "starting_structure": "a calculated one from the Alexandria database"}, "ground_state": {"method": "r²SCAN", "program": "our DFT code", "energy_above_hull_meV_per_atom": 2, "magnetic_order": "none"}, "run_times": {"this_property": ["Our DFT code, r²SCAN single point with Bader charges (12 atoms, 600 k-points): 34 s on 4 vCPUs (AMD EPYC)."]}}